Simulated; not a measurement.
{"material": "PdSn with Sb on 1 of 12 Sn sites", "family": "alloyed compounds of solder joints and wire bonds", "design": {"compound": "PdSn", "pad_additive": "none", "pad_percent": 30, "solder_additive": "Sb", "solder_percent": 10}, "formula": "Pd12Sn11Sb", "started_from": "a measured structure of the plain compound (Wyckoff, Crystal Structures, volume 1, 1963; Crystallography Open Database 9008938)", "space_group_of_that_start": "Pnma", "method": "r²SCAN, at 0 K, with the cell and atoms relaxed and without spin–orbit coupling", "check_against_measurements": {"summary": "For plain compounds the change of volume passed its check against diffraction, where differences between two missed by 1.6 percentage points (root mean square, 106 crystals), or 2.1 for those of Fe and Co (19). So did an additive's effect on it in alloys without Fe or Co, missing by 0.8 in 10 series. The heat was compared with calorimetry on 52 crystals, and on 11 additions, whose effects it missed by 3.7 kJ for each mole of atoms, against a bar of 2.5, and the energy above rivals is unchecked.", "properties": {"change of volume": {"bar": "missed, with an error in an additive's effect of 1.01 percentage points in alloys with Fe or Co, the only ones that missed, against a bar of 1 and 1.7 for predicting no change", "least_change_taken_as_resolved": "2.2 percentage points"}, "heat of reaction": {"bar": "missed, with an error in a change of 11 kJ for each mole of atoms, against a bar of 8 and 27 for predicting no change", "least_change_taken_as_resolved": "11.1 kJ/mol of atoms"}}}, "warnings": "The compound is in the lowest of the ordered structures that were tried, which isn't always the one that is known, and it may form only when hot or under pressure. Most measured compounds of Cu, Ni, Fe and Co give out more heat than is calculated, so a positive heat needn't mean that one doesn't form. The rivals are the elements and a list of binary compounds, calculated in the same way, with no solid solutions or ternary compounds. Phonons aren't tested.", "volume_change_on_forming_from_the_solid_elements_percent": -8.78, "heat_of_formation_kJ_per_mole_of_atoms": -53.99, "energy_above_its_rivals_kJ_per_mole_of_atoms": 0.37, "rivals_lowest_mixture_by_shares_of_the_atoms": {"PdSb": 0.083, "PdSn": 0.917}, "largest_move_of_an_atom_on_relaxing_angstrom": 0.08, "largest_strain_of_the_cells_shape_percent": 1.9, "passes_the_test_of_stability": true, "test_of_stability": "On relaxing, no atom moves by over 0.6 Å and the cell's shape strains by at most 12%. The crystal also lies at most 5 kJ for each mole of atoms above its rivals, or, if the compound without additives already lies above its own rivals, at most 5 kJ more than that.", "volume_cubic_angstrom_per_atom": 19.532, "density_g_per_cm3": 9.581, "structure_before_relaxing": {"cell_angstrom": [[7.3629, 0.0, 0.0], [2.0983, 7.2284, 0.0], [3.1663, 2.6437, 8.8544]], "symbols": ["Pd", "Pd", "Pd", "Pd", "Sn", "Sn", "Sb", "Sn", "Pd", "Pd", "Pd", "Pd", "Sn", "Sn", "Sn", "Sn", "Pd", "Pd", "Pd", "Pd", "Sn", "Sn", "Sn", "Sn"], "fractional_positions": [[0.85133, 0.04033, 0.14167], [0.81533, 0.62633, 0.19167], [0.194, 0.369, 0.313], [0.47267, 0.29767, 0.02033], [0.59867, 0.37067, 0.21933], [0.068, 0.296, 0.114], [0.508, 0.916, 0.174], [0.15867, 0.75067, 0.15933], [0.518, 0.707, 0.475], [0.482, 0.293, 0.525], [0.86067, 0.03567, 0.64633], [0.13933, 0.96433, 0.35367], [0.26533, 0.03733, 0.55267], [0.73467, 0.96267, 0.44733], [0.17467, 0.58267, 0.50733], [0.82533, 0.41733, 0.49267], [0.18467, 0.37367, 0.80833], [0.14867, 0.95967, 0.85833], [0.52733, 0.70233, 0.97967], [0.806, 0.631, 0.687], [0.932, 0.704, 0.886], [0.40133, 0.62933, 0.78067], [0.84133, 0.24933, 0.84067], [0.492, 0.084, 0.826]]}, "structure_after_relaxing": {"cell_angstrom": [[7.267, 0.042, -0.0812], [2.1121, 7.2927, 0.0038], [3.0426, 2.714, 8.8363]], "symbols": ["Pd", "Pd", "Pd", "Pd", "Sn", "Sn", "Sb", "Sn", "Pd", "Pd", "Pd", "Pd", "Sn", "Sn", "Sn", "Sn", "Pd", "Pd", "Pd", "Pd", "Sn", "Sn", "Sn", "Sn"], "fractional_positions": [[0.84572, 0.04841, 0.14439], [0.81805, 0.6177, 0.18948], [0.19061, 0.37674, 0.31714], [0.47514, 0.29009, 0.0154], [0.58978, 0.37433, 0.21631], [0.07408, 0.29193, 0.11742], [0.51525, 0.91157, 0.17762], [0.1501, 0.75235, 0.15487], [0.51322, 0.71561, 0.47787], [0.48741, 0.28631, 0.52103], [0.85937, 0.04132, 0.65158], [0.14199, 0.95723, 0.34975], [0.25705, 0.04369, 0.55], [0.74344, 0.95891, 0.45083], [0.18061, 0.57959, 0.51243], [0.81852, 0.41918, 0.48993], [0.18111, 0.38064, 0.81185], [0.15441, 0.95171, 0.85586], [0.52466, 0.70997, 0.98403], [0.80788, 0.62609, 0.6829], [0.92623, 0.70786, 0.8826], [0.41005, 0.62393, 0.784], [0.8493, 0.24802, 0.84367], [0.48602, 0.08681, 0.81903]]}, "additives_sites": "One ordered arrangement, the lowest that the learned potential PET-MAD found on relaxing candidates. It also gave the starting volume.", "unused_percentage": "Where the design's additive is \"none\", nothing is added, and the percentage beside it has no effect.", "run_times": ["search of arrangements with the learned potential PET-MAD (24 atoms): 24 s on 16 vCPUs (AMD EPYC).", "r²SCAN relaxation of the cell (24 atoms): 657 s on 16 vCPUs (Intel Xeon).", "r²SCAN relaxation of the cell (24 atoms): 1,488 s on 60 vCPUs (Intel Xeon).", "r²SCAN bands in the DFT code (24 atoms): 256 s on 60 vCPUs (Intel Xeon)."]}